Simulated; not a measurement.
{"formula": "LiYAsH", "space_group": "P4/nmm", "property": "effective masses", "method": {"name": "r²SCAN without spin–orbit coupling or phonons, as the bare bands' conductivity masses, averaged over each edge's carriers at 300 K", "program": "The DFT code and BoltzTraP2 26.3.1", "known_error": "In our tests against HSE06 with spin–orbit coupling, r²SCAN's mean masses were 8% off for the electrons of 12 semiconductors and 13% off for the holes of nine, which were mostly too light."}, "notes": ["A carrier's mass is the harmonic mean over directions.", "The distance to the next band is the least at one k-point, among the states within 0.1 eV of the edge.", "Coordinates of k are in the reciprocal axes of the conventional cell."], "values": {"electron_mass_mₑ": 0.29, "electron_masses_by_direction_mₑ": {"in the ab plane": 0.2, "along c": 17}, "electron_density_of_states_mass_mₑ": 0.63, "effective_density_of_conduction_states_at_300_K_per_cm3": 1.3e+19, "conduction_bottom_at": "Γ", "distance_to_the_next_conduction_band_eV": 1.31, "hole_mass_mₑ": 1.1, "hole_masses_by_direction_mₑ": {"in the ab plane": 1.8, "along c": 0.64}, "hole_density_of_states_mass_mₑ": 2.9, "effective_density_of_valence_states_at_300_K_per_cm3": 1.2e+20, "valence_top_at": "near k = (0.05, 0.05, 0.5)", "distance_to_the_next_valence_band_eV": 0.0}, "structure": {"origin_choice": 2, "cell": {"a": 3.857, "c": 8.337}, "sites": [["Li", "2a", 0.75, 0.25, 0], ["Y", "2c", 0.25, 0.25, 0.3469], ["As", "2c", 0.25, 0.25, 0.7954], ["H", "2b", 0.75, 0.25, 0.5]], "relaxed_in": "r²SCAN", "starting_structure": "a calculated one, made by putting other elements into a structure from the Materials Project or the Crystallography Open Database and relaxing it with the learned potential PET-OMat"}, "ground_state": {"method": "r²SCAN", "program": "dft", "energy_above_hull_meV_per_atom": 35, "magnetic_order": "none"}, "notes_on_the_results": {"notes": ["The valence band comes within 0.02 eV of its top at Z too.", "The remaining notes are on the crystal's structure and ground state.", "At its size, the gap in r²SCAN is typically 20 to 40% too narrow, by our tests, and can be under half the real one."]}, "run_times": {"this_property": ["r²SCAN single point with band energies, 3 runs (8 atoms, 192 k-points): from 3 s (bands at 1 k-point) to 6 s (bands at 210 k-points) on 4 vCPUs (AMD EPYC), summing to 13 s.", "r²SCAN single point with band energies, 4 runs (8 atoms, 192 k-points): from 6 s (bands at 246 k-points) to 9 s (bands at 320 k-points) on 16 vCPUs (Intel Xeon), summing to 30 s.", "BoltzTraP2, band interpolation and Boltzmann transport (8 atoms, 5 bands, 732 irreducible k-points): 26 s on 4 vCPUs (AMD EPYC).", "Together these used 11 vCPU-minutes."]}}